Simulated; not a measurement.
{"formula": "MnSb3(PO4)6", "space_group": "P1", "property": "relaxed structure and formation energy", "method": {"name": "r²SCAN+U (U = 1.7 eV on Mn)", "program": "dft", "known_error": "On oxides and halides with a U in our tests, it missed measured formation enthalpies by 0.03 eV per atom and volumes by 1% on average. Its competing phases and elements may have used any of our builds. Put on one zero, their energies agreed within 0.13 meV per atom in nine of ten, but about one magnetic run in fifty ended in another state."}, "notes": ["DFT took every step of the relaxation. No distortion of lower symmetry was looked for, except any that an order of spins or orbitals brings, so the crystal may be unstable against one.", "The values with spin–orbit coupling rest on a further run, with no atom moved and the spins started along c. All the others leave it out.", "The hull is built from a list of measured and predicted phases of these elements, in the same method. Most of those were relaxed by a learned potential and then loosely by DFT, which in a few left the potential's cell as it was.", "The energies of the metals with a U, and of O₂, F₂ and Cl₂, each have a shift that is fitted to measured formation enthalpies.", "A label such as Sb1 counts that element's sites, in the structure's order.", "The formation energy is relative to Mn's fitted energy, rhombohedral Sb, black P (measured enthalpies usually start from red P or else from white P, which lies higher) and O₂'s fitted energy.", "In our tests on oxides, the gap in r²SCAN with a U missed measured ones by 0.5 eV on average, and was about as often too wide as too narrow.", "r²SCAN+U can choose the wrong magnetic order, or give one to a crystal that really has none.", "With a U, an order of the d orbitals can distort a crystal far more than it really does."], "caution": "Some of these results are doubtful; see the notes after them.", "structure": {"cell": {"a": 8.253, "b": 8.299, "c": 8.8, "alpha": 62.09, "beta": 89.97, "gamma": 60.62}, "sites": [["Mn", "1a", 0, 0, 0], ["Sb", "1a", 0.2098, 0.5802, 0.6294], ["Sb", "1a", 0.4932, 0.0098, 0.4859], ["Sb", "1a", 0.7017, 0.5938, 0.1119], ["P", "1a", 0.0991, 0.0843, 0.2974], ["P", "1a", 0.3153, 0.0802, 0.8133], ["P", "1a", 0.386, 0.5055, 0.3069], ["P", "1a", 0.5989, 0.514, 0.8068], ["P", "1a", 0.8166, 0.8005, 0.3028], ["P", "1a", 0.8922, 0.7933, 0.813], ["O", "1a", 0.0935, 0.672, 0.7904], ["O", "1a", 0.1304, 0.0386, 0.1496], ["O", "1a", 0.1377, 0.885, 0.4779], ["O", "1a", 0.1757, 0.0106, 0.8551], ["O", "1a", 0.195, 0.6576, 0.1671], ["O", "1a", 0.2357, 0.3023, 0.7931], ["O", "1a", 0.2398, 0.147, 0.3253], ["O", "1a", 0.3453, 0.1109, 0.6306], ["O", "1a", 0.3734, 0.479, 0.4925], ["O", "1a", 0.4565, 0.448, 0.7944], ["O", "1a", 0.4884, 0.2739, 0.3373], ["O", "1a", 0.5164, 0.917, 0.9602], ["O", "1a", 0.5233, 0.7293, 0.6225], ["O", "1a", 0.5355, 0.5711, 0.2669], ["O", "1a", 0.559, 0.5715, 0.954], ["O", "1a", 0.6146, 0.9125, 0.3289], ["O", "1a", 0.7393, 0.904, 0.637], ["O", "1a", 0.8039, 0.3441, 0.8451], ["O", "1a", 0.8349, 0.6287, 0.2656], ["O", "1a", 0.836, 0.9745, 0.1562], ["O", "1a", 0.8671, 0.9613, 0.8509], ["O", "1a", 0.8787, 0.6087, 0.9656], ["O", "1a", 0.8901, 0.2734, 0.2588], ["O", "1a", 0.9721, 0.6595, 0.4864]], "relaxed_in": "r²SCAN+U (U = 1.7 eV on Mn)", "before_relaxation": {"source": "a calculated one from the Materials Project", "space_group": "R3", "cell": {"a": 8.632, "c": 22.117}, "sites": [["Mn", "3a", 0, 0, 0], ["Sb", "3a", 0, 0, 0.2132], ["Sb", "3a", 0, 0, 0.5003], ["Sb", "3a", 0, 0, 0.7135], ["P", "9b", 0.0003, 0.2857, 0.1053], ["P", "9b", 0.0037, 0.7112, 0.6069], ["O", "9b", 0.0282, 0.1919, 0.769], ["O", "9b", 0.0302, 0.8254, 0.5492], ["O", "9b", 0.0314, 0.2055, 0.0497], ["O", "9b", 0.0325, 0.8387, 0.2683], ["O", "9b", 0.158, 0.4585, 0.8314], ["O", "9b", 0.1622, 0.7022, 0.3306], ["O", "9b", 0.1679, 0.696, 0.6117], ["O", "9b", 0.1686, 0.4741, 0.1122]]}}, "values": {"formation_energy_eV_per_atom": -2.17, "energy_above_hull_meV_per_atom": 0, "band_gap_eV": 1.49, "gap_is_direct": true, "least_direct_gap_eV": 1.49, "density_g_per_cm3": 3.71, "volume_Å3_per_atom": 13.03, "magnetic_order": "ferromagnetic", "kind_of_order_is_decided_in_this_method": false, "net_moment_μB_per_formula_unit": 4.0, "formation_energy_with_spin_orbit_eV_per_atom": -2.167, "band_gap_with_spin_orbit_eV": 1.49, "dimensions_of_bonding": 3, "is_polar": true, "nearest_neighbours_Å": {"P–O": 1.48, "Mn–O": 1.93, "Sb–O": 1.93}, "neighbours": {"Mn": "6 O at 1.93 to 2.11 Å [MnO₆ octahedron]", "Sb1, Sb2 and Sb3": "6 O at 1.93 to 1.98 Å [SbO₆ octahedron, angles 84 to 100°]", "P1, P2, P3, P4, P5 and P6": "4 O at 1.48 to 1.56 Å", "O1, O3, O6, O7, O8, O9, O10, O11, O12, O13, O14, O15, O16, O17, O19, O22, O23 and O24": "1 P at 1.54 to 1.56 Å and 1 Sb at 1.93 to 1.98 Å (P–O–Sb 135 to 157°)", "O2, O4, O5, O18, O20 and O21": "1 P at 1.48 to 1.51 Å and 1 Mn at 1.93 to 2.11 Å (P–O–Mn 136 to 142°)"}, "lowest_mixture_of_other_formulas": [{"formula": "SbO(PO4)", "space_group": "C2/c", "share_of_atoms": 0.618, "formation_energy_eV_per_atom": -2.045, "structure_is_from": "the Materials Project"}, {"formula": "MnP3O9", "space_group": "Pccn", "share_of_atoms": 0.382, "formation_energy_eV_per_atom": -2.347, "structure_is_from": "the Materials Project"}], "energy_above_that_mixture_meV_per_atom": -10}, "notes_on_the_results": {"notes": ["The crystal's relaxation began in space group R3 with 34 atoms in the primitive cell, and didn't keep that symmetry.", "Through its 6 O, Mn shares corners with 6 P. Through its 6 O, each Sb shares corners with 6 P. Through its 4 O, each P shares corners with 1 Mn and 3 Sb.", "No other structure of this formula was found to lie lower.", "The magnetic order is undecided, since the lowest states are too close to rank with confidence. The spins lie 8.3 Å or more apart and hardly couple, so they would be paramagnetic at all but the lowest temperatures.", "Occupations of the d shells' natural orbitals, out of 1 for each spin, with U = 1.7 eV on Mn: Mn, majority 0.99 × 4, 0.38 and minority 0.21, 0.14, 0.07, 0.06, 0.05.", "The electrons with a U may settle in several states, and this is the lowest that a search found in this cell. The orbitals with a U have less symmetry than the starting structure, and the atoms were free to follow.", "The band gap is direct, at the zone-boundary point k = (0.5, 0, −0.5). Both edges of the gap belong to the majority spin. The valence bands are as high at Γ, to within 0.01 eV. Here k is in the reciprocal axes of the conventional cell."]}, "run_times": {"relaxation_and_ground_state": ["The learned potential PET-OMat, first guess at the structure, which DFT may not use (34 atoms): 18 s on 4 vCPUs (AMD EPYC).", "r²SCAN+U single point, 2 runs (34 atoms, 25 k-points, spin-polarised): 25 to 37 s each on 16 vCPUs (AMD EPYC).", "r²SCAN+U search for the lowest filling of the orbitals, 6 runs (34 atoms, spin-polarised, light settings): from 38 s (8 k-points) to 9.0 min (9 k-points) on 4 vCPUs (AMD EPYC), summing to 21 min.", "r²SCAN+U single point, 42 runs (spin-polarised): from 18 s (34 atoms, 3×3×3 k-mesh, light settings) to 3.0 min (68 atoms, 60 k-points) on 16 vCPUs, summing to 22 min.", "r²SCAN+U relaxation, 10 runs (34 atoms, spin-polarised): from 45 s (3×3×3 k-mesh, 5 steps) to 3.5 min (48 k-points, 13 steps) on 16 vCPUs (AMD EPYC), summing to 20 min.", "r²SCAN+U single point with band energies, 4 runs (34 atoms, spin-polarised): from 33 s (3×3×3 k-mesh, bands at 15 k-points) to 2.9 min (120 k-points, bands at 120 k-points) on 16 vCPUs (AMD EPYC), summing to 7.5 min.", "r²SCAN+U+SOC single point with band energies (34 atoms, 3×3×3 k-mesh, bands at 15 k-points): 76 s on 16 vCPUs (AMD EPYC).", "Together these used 15 vCPU-hours."]}}